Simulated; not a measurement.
{"formula": "MoO(P2O7)", "space_group": "Pnma", "property": "relaxed structure and formation energy", "method": {"name": "r²SCAN", "program": "dft", "known_error": "On oxides and halides in our tests, it missed measured formation enthalpies by 0.07 eV per atom and volumes by 1% on average. Its competing phases and elements may have used any of our builds. Put on one zero, their energies agreed within 0.13 meV per atom in nine of ten, but about one magnetic run in fifty ended in another state."}, "notes": ["In our tests the cohesive energies of 22 transition metals missed by 0.4 eV per atom on average, and a compound carries its elements' errors in proportion.", "A label such as P1 counts that element's sites, in the structure's order.", "The formation energy is relative to bcc Mo, black P (measured enthalpies usually start from red P or else from white P, which lies higher) and O₂ molecules.", "The gap in r²SCAN is typically 20 to 30% too narrow, by our tests."], "values": {"formation_energy_eV_per_atom": -2.161, "energy_above_hull_meV_per_atom": 22, "cohesive_energy_eV_per_atom": 5.35, "band_gap_eV": 1.3, "gap_is_direct": true, "least_direct_gap_eV": 1.3, "density_g_per_cm3": 3.44, "volume_Å3_per_atom": 12.54, "magnetic_order": "none", "dimensions_of_bonding": 3, "is_polar": false, "nearest_neighbours_Å": {"P–O": 1.45, "Mo–O": 1.66}, "neighbours": {"Mo": "6 O (1 at 1.66 and 5 at 1.91 to 2.15 Å) [MoO₆ octahedron, uneven bonds, angles 84 to 97°]", "P1 and P2": "4 O at 1.45 to 1.60 Å", "O1": "1 P at 1.45 Å", "O2 and O5": "1 P at 1.49 to 1.53 Å and 1 Mo at 1.97 to 2.15 Å (P–O–Mo 152 to 175°)", "O3": "2 P at 1.57 and 1.60 Å (150° apart)", "O4": "1 Mo at 1.66 Å", "O6": "1 P at 1.56 Å and 1 Mo at 1.91 Å (P–O–Mo 145°)"}, "lowest_mixture_of_other_formulas": [{"formula": "Mo2O3(PO4)2", "space_group": "Pnma", "share_of_atoms": 0.682, "formation_energy_eV_per_atom": -2.188, "structure_is_by_analogy": true}, {"formula": "P2O5", "space_group": "Pnma", "share_of_atoms": 0.318, "formation_energy_eV_per_atom": -2.118, "structure_is_from": "the Materials Project"}], "energy_above_that_mixture_meV_per_atom": 5}, "structure": {"cell": {"a": 10.708, "b": 5.213, "c": 9.882}, "sites": [["Mo", "4c", 0.1951, 0.25, 0.1257], ["P", "4c", 0.0025, 0.25, 0.8232], ["P", "4c", 0.1288, 0.25, 0.5447], ["O", "4c", 0.0241, 0.25, 0.4512], ["O", "4c", 0.075, 0.25, 0.9517], ["O", "4c", 0.0992, 0.25, 0.7033], ["O", "4c", 0.2863, 0.25, 0.2618], ["O", "8d", 0.0793, 0.512, 0.1949], ["O", "8d", 0.2192, 0.0159, 0.5309]], "relaxed_in": "r²SCAN", "before_relaxation": {"source": "a calculated one from the Alexandria database", "space_group": "P2_12_12_1", "cell": {"a": 5.247, "b": 10.794, "c": 11.539}, "sites": [["Mo", "4a", 0.2426, 0.094, 0.1543], ["P", "4a", 0.2351, 0.4088, 0.0355], ["P", "4a", 0.2453, 0.3559, 0.666], ["O", "4a", 0.0083, 0.6656, 0.2408], ["O", "4a", 0.0145, 0.947, 0.5257], ["O", "4a", 0.0245, 0.3389, 0.7575], ["O", "4a", 0.0374, 0.5565, 0.4568], ["O", "4a", 0.2224, 0.2841, 0.5593], ["O", "4a", 0.2388, 0.2766, 0.0749], ["O", "4a", 0.2439, 0.5065, 0.6483], ["O", "4a", 0.2456, 0.9515, 0.2158]]}}, "notes_on_the_results": {"notes": ["DFT reaches this structure both by itself and after a learned potential has taken the relaxation's first steps. No distortion of lower symmetry was looked for, except any that an order of spins or orbitals brings, so the crystal may be unstable against one.", "The hull is built from a list of measured and predicted phases of these elements, in the same method. Most of those were relaxed by a learned potential and then loosely by DFT, which in a few left the potential's cell as it was. Where a further search of such a phase's structure and magnetic order ended lower and lowers the hull, that result counts.", "The crystal's relaxation began in space group P2_12_12_1 with 44 atoms in the primitive cell, and ended within 0.03 Å of the higher symmetry of space group Pnma.", "Through its 6 O, Mo shares corners with 5 P. Through its 4 O, P1 shares corners with 3 Mo and 1 P (P–O–P 150°). Through its 4 O, P2 shares corners with 2 Mo and 1 P (P–O–P 150°).", "The crystal lies 22 meV per atom above another structure of this formula, one from the Materials Project in space group P2_12_12. That structure has a formation energy of −2.183 eV per atom and 12.8 Å³ per atom, and is listed with 22 atoms in its primitive cell. On its own mesh of k-points, that structure's gap is 4.0 eV in r²SCAN.", "No moments survive from a start with parallel spins.", "The band gap is direct, at Γ."]}, "run_times": {"relaxation_and_ground_state": ["The learned potential PET-MAD, first guess at the structure, which DFT may not use (44 atoms): 22 s on 4 vCPUs (AMD EPYC).", "r²SCAN single point, 3 runs (44 atoms): from 15 s (72 k-points) to 23 s (24 k-points, spin-polarised) on 16 vCPUs (AMD EPYC), summing to 57 s.", "r²SCAN relaxation, 3 runs (44 atoms): from 9 s (12 k-points, 2 steps) to 44 s (24 k-points, 13 steps) on 16 vCPUs (AMD EPYC), summing to 79 s.", "r²SCAN single point with band energies, 2 runs (44 atoms, 24 k-points): 9 s (bands at 4 k-points) and 22 s (bands at 58 k-points) on 16 vCPUs (AMD EPYC).", "Together these used 46 vCPU-minutes."]}}